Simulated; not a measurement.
{"formula": "Ba2Bi2O5", "space_group": "P2_1/c", "property": "doping limits", "method": {"name": "r²SCAN supercells of the charged native defects, at one k-point, corrected for their size, and set against HSE06's band edges, with the energies of some that come near setting a limit from a larger supercell of 108 atoms", "program": "VASP 6.6.1, with our DFT code for the band edges and the permittivity, and pydefect 0.10.1 for the correction", "known_error": "Where two crystals' limits differed by 0.75 eV or more, the one with the lower value had reached the higher measured carrier density in 26 of 26 p-type pairs, mostly against three oxides, and 36 of 47 n-type ones, and in wide gaps the limits can be too hopeful by 0.7 eV or more."}, "notes": ["The limits are from vacancies of Ba, Bi and O; interstitial Ba, Bi and O; the antisites O on Ba, O on Bi, Ba on O, Bi on O, Bi on Ba and Ba on Bi. Net charges are in brackets, with any spin. With its electrons paired, each is taken at its usual charges, or, if it has none, at growing charges of both signs, up to one that is too great for it, and beyond 4 only as far as its ions' full charges lead. Unpaired electrons are tried where one of those states has a level for them. A listed state needn't be the defect's stable one anywhere in the gap, and at a high charge may include carriers that the host traps beside it. The supercell has 54 atoms, and its images lie 9.7 Å apart. There, at one mean-value k-point, away from Γ, VASP relaxed 137 defect structures with PBEsol, and then, with r²SCAN, each defect's best at each charge that it held. A relaxation stops, often at its first step in the second functional, once it is predicted to gain under 4 meV more in the first or 8 meV in the second, and that gain is counted. One that runs out of steps may have up to 50 meV left. The size correction (after Kumagai and Oba) uses a static permittivity of 16 to 69 by axis.", "A limit is the Fermi level at which the first of these native defects costs nothing, and says nothing of whether a dopant dissolves or is shallow.", "The remaining notes are on the crystal's structure and ground state.", "With spin–orbit coupling a gap in r²SCAN is usually too narrow, so it needn't be nearer the real one than the gap without."], "caution": "Some of these results are doubtful; see the notes after them.", "structure": {"cell": {"a": 7.415, "b": 7.543, "c": 6.167, "beta": 100.4}, "sites": [["Ba", "4e", 0.3664, 0.0759, 0.2243], ["Bi", "4e", 0.1293, 0.6199, 0.2298], ["O", "2a", 0, 0, 0], ["O", "4e", 0.3089, 0.7313, 0.961], ["O", "4e", 0.3138, 0.0874, 0.7567]], "relaxed_in": "r²SCAN", "starting_structure": "a calculated one from the Materials Project"}, "values": {"host_band_gap_eV": 2.94, "p_type_limit_above_valence_band_eV": 0.85, "n_type_limit_below_conduction_band_eV": 0.25, "growth_for_these_limits": "the best for each doping"}, "ground_state": {"method": "r²SCAN", "program": "our DFT code", "energy_above_hull_meV_per_atom": 0, "magnetic_order": "none"}, "notes_on_the_results": {"notes": ["Aligned by the mean electrostatic potential, HSE06's valence-band top lies 0.47 eV below r²SCAN's, and its conduction-band bottom 0.16 eV above r²SCAN's, whose gap is 2.31 eV with the supercell's settings. These values leave out spin–orbit coupling, which narrows the ground state's gap by 0.12 eV. The chemical potentials are bounded by the crystal's competing phases, calculated in our DFT code with r²SCAN at 0 K, and by O₂ at 1000 K and 1 bar, with free energies from CODATA and the NIST-JANAF tables. Any lower form of its own formula is ignored.", "With r²SCAN, VASP also relaxed the defects that come within 0.2 eV of setting a limit in a larger supercell, of 108 atoms whose images lie 12.9 Å apart, and corrected them likewise. That changed their energies by +0.05 eV for the O vacancy (2+), +0.09 eV for interstitial O (2−), +0.08 eV for Ba on Bi (−), +0.04 eV for the Bi vacancy (3−), +0.06 eV for the Ba vacancy (2−) and +0.35 eV for O on Ba (4−). The results include those changes, while the structures and the other defects' energies are the first cell's. The first cell alone gave a p-type limit of 0.87 eV and an n-type limit of 0.29 eV. In our tests, doubling the cell once more moved such defects' pinning levels by 0.03 eV on average, either way, and by 0.16 at most.", "p-type limit: 0.85 eV, counted from the valence-band top into the gap. With the Fermi level there, the O vacancy (2+) costs nothing. This is in the growth that favours p-type doping most, with chemical potentials, counted from the elements at 0 K, of −4.66 eV for Ba, −1.94 eV for Bi and −1.13 eV for O, in equilibrium with solid Ba₃Bi₂O₇ (structure by analogy) and solid BaBiO₃ from the Materials Project.", "In that growth, with the Fermi level at the valence-band top, the formation energies, in the order in which the donors would pin it, are −1.70 eV for the O vacancy (2+), −0.72 eV for Bi on Ba (2+, spin 1/2), −0.19 eV for Bi on Ba (+), 0.26 eV for Bi on O (5+), 0.97 eV for interstitial Bi (3+), 2.22 eV for Bi on O (3+), 2.29 eV for interstitial Ba (3+, spin 1/2), 3.28 eV for Ba on O (3+, spin 1/2), 2.87 eV for interstitial Ba (2+), 3.86 eV for Bi on O (2+, spin 1/2), 4.80 eV for Ba on O (2+), 4.46 eV for O on Bi (+), 5.37 eV for Bi on O (+) and 5.58 eV for interstitial Ba (+, spin 1/2). For interstitial Bi (5+), O on Ba (2+), O on Bi (3+), Ba on O (4+), a lower form of Bi on O (5+), Bi on O (4+) and Bi on Ba (3+) there is only a rough estimate from PBEsol, by which each would pin the Fermi level later. Around the O vacancy (2+), one O atom nearby moves 3.2 Å, into the empty site (so that the vacancy is then on that atom's site), and then has 2 Bi at 2.09 to 2.47 Å and 2 Ba at 2.78 to 2.93 Å.", "n-type limit: 0.25 eV, counted from the conduction-band bottom into the gap. With the Fermi level there, interstitial O (2−) costs nothing. This is in the growth that favours n-type doping most, with chemical potentials, counted from the elements at 0 K, of −3.10 eV for Ba, 0.00 eV for Bi and −2.53 eV for O, in equilibrium with elemental Bi and solid Ba₃Bi₂O₆ (structure by analogy). The limit depends on how stable solid Ba₃Bi₂O₆ really is, for which only a predicted structure was used.", "In that growth, with the Fermi level at the conduction-band bottom, the formation energies, in the order in which the acceptors would pin it, are −0.50 eV for interstitial O (2−), −0.36 eV for the Bi vacancy (3−), −0.19 eV for the Ba vacancy (2−), −0.08 eV for Ba on Bi (−), −0.10 eV for O on Ba (4−), 1.26 eV for O on Ba (3−, spin 1/2), 2.23 eV for O on Bi (3−), 2.16 eV for the Bi vacancy (2−, spin 1/2), 2.75 eV for O on Ba (2−), 1.39 eV for interstitial O (−, spin 1/2), 3.35 eV for O on Bi (2−, spin 1/2), 3.22 eV for Bi on O (−) and 5.23 eV for O on Bi (−). For a lower form of O on Bi (3−), Ba on O (2−), Ba on O (4−) and Bi on O (3−) there is only a rough estimate from PBEsol, by which each would pin the Fermi level later. Interstitial O (2−) has 3 Bi at 2.20 to 2.40 Å, 1 O at 2.63 Å and 1 Ba at 2.68 Å, and 2 O atoms have moved 0.6 to 0.7 Å away from it.", "HSE06 often falls short in a gap this wide. DD-RSH-CAM, a hybrid whose exact exchange follows the crystal's screening in r²SCAN, puts the band edges 3.7 eV apart, by our DFT code and without spin–orbit coupling. In oxides that is often 0.5 eV or more too wide. With its edges in place of HSE06's, the same defects would give a p-type limit of 1.34 eV and an n-type limit of 0.50 eV. In our tests on four oxides and nitrides, published n-type limits lay within about 0.2 eV of DD-RSH-CAM's, and three p-type ones between the two hybrids'.", "O on Ba (4+) and O on Ba (3+) are left out, since each doesn't hold that charge here, and takes electrons from the valence band or from distant atoms. O on Bi (5−) and O on Bi (4−) are left out, since each doesn't hold that charge here, and gives electrons to the conduction band or to distant atoms. Whether a defect holds a charge was tested only in PBEsol or r²SCAN, so a state that is left out might be held with the Fermi level between r²SCAN's band edge and HSE06's. A hole or an electron in a wide orbital that is made of a band's own states is taken to move with that band's edge from r²SCAN to HSE06. The formation energies above include that change, which is 0.16 eV for interstitial Ba (+, spin 1/2), 0.94 eV for O on Bi (+) and 0.47 eV for the Bi vacancy (2−, spin 1/2).", "The remaining notes are on the crystal's structure and ground state.", "Learned potentials relaxed some other structures of this formula and put them higher, and DFT didn't calculate them, so one may still be lower.", "Without spin–orbit coupling, a wide gap in r²SCAN of an oxide of Bi is typically within about 10% of the measured edge of absorption."]}, "run_times": {"this_property": ["Our DFT code, r²SCAN single point (18 atoms, 36 k-points): 12 s on 4 vCPUs (AMD EPYC).", "Our DFT code, HSE06 single point with band energies (18 atoms, 36 k-points, bands at 6 k-points): 2.6 min on 16 vCPUs (AMD EPYC).", "Our DFT code, r²SCAN single point with band energies (18 atoms, 60 k-points, bands at 4 k-points): 21 s on 4 vCPUs (AMD EPYC).", "Our DFT code, r²SCAN DFPT Γ-point phonons, permittivity and Born charges with their ground state (18 atoms, 48 k-points, further k-points of its own for the field's response): 74 s on 16 vCPUs (AMD EPYC).", "Our DFT code, r²SCAN DFPT Γ-point phonons with their ground state (18 atoms, 160 k-points): 1.9 min on 16 vCPUs (AMD EPYC).", "pydefect, finite-size charge corrections, 170 runs: 2 to 4 s each on 4 vCPUs (AMD EPYC), summing to 8.1 min.", "Our DFT code, r²SCAN DFPT permittivity and Born charges with their ground state (18 atoms, 48 k-points, further k-points of its own for the field's response): 27 s on 16 vCPUs (AMD EPYC).", "Our DFT code, RPA@r²SCAN dielectric matrix at one q-point with its ground state (18 atoms, 2 k-points, 1,415 empty bands, 150 eV screening cutoff): 36 s on 16 vCPUs (AMD EPYC).", "Our DFT code, DD-RSH-CAM single point (18 atoms, 36 k-points): 2.0 min on 16 vCPUs (AMD EPYC).", "Our DFT code, DD-RSH-CAM's screened stand-in single point with band energies (18 atoms, 36 k-points, bands at 6 k-points): 4.3 min on 16 vCPUs (AMD EPYC).", "Its runs, timed or not, include those on the perfect crystal, and any on an element, but not those behind its hull of competing phases."]}}